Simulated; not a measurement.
{"formula": "Ba2N2Se", "space_group": "C2/c", "property": "orbital make-up of the electronic states", "method": {"name": "r²SCAN+rVV10, with Löwdin's projections of the states", "program": "our DFT code", "known_error": "In our tests on 61 crystals, our DFT code and VASP agreed within 0.05 eV on a centre and 1 point on a share nine times in ten, but another choice of orbitals often changes a share by 10 to 60% of itself, and typically moves a centre by 0.1 eV, or by 0.3 for an early metal's d and 0.7 for a metal's p."}, "notes": ["Our DFT code projects the states on free atoms' orbitals, made orthogonal by Löwdin's method, and our own script averages over energy, so counts and shares are approximate.", "A shell's centre is the mean energy of the middle 80% of its filled states, over all its element's atoms, and its marks are the means around their 10% and 90% points. Its count includes its share of the bonds, so a formally empty shell has one too.", "What a shell has below the lowest energy that is counted, as in the 2s bands of N, O and F, is left out, so its count can be short.", "Energies are from the valence-band top, and states are counted down to −12 eV, or −17 for Ba 5p. A shell may have gaps between its marks, so its centre is a mean and needn't be a level. Weight in a distant band can pull a mark far out, and the centre too.", "The shares of the highest filled and the lowest empty state are means over any states that are degenerate with them. Those within 0.3 eV can differ, since a flatter band nearby can outweigh that state.", "The rest of the states lies in shells that aren't named, such as most elements' outer s, or in no orbital, as between the atoms. Most metals' empty p shells aren't projected on, so their neighbours' counts and shares take in part of that weight.", "The empty d shell of Ba is projected on for the shares, and not for the counts.", "The d shell of Ba is wide enough to take in part of the neighbours' states, so its weight in the filled states can be too high.", "These states are calculated without spin–orbit coupling, which would split Ba 5p and Se 4p.", "The remaining notes are on the crystal's structure and ground state.", "r²SCAN+rVV10 can choose the wrong magnetic order, or give one to a crystal that really has none."], "caution": "The crystal's structure or ground state is in some doubt; see the notes after the results.", "values": {"filled_shells": {"Ba 5p": {"electrons_per_atom": 6.0, "centre_eV": -13.36, "lower_mark_eV": -13.9, "upper_mark_eV": -12.0}, "N 2p": {"electrons_per_atom": 3.6, "centre_eV": -5.29, "lower_mark_eV": -7.8, "upper_mark_eV": -0.4}, "Se 4p": {"electrons_per_atom": 5.3, "centre_eV": -2.24, "lower_mark_eV": -2.6, "upper_mark_eV": -1.8}}, "shares_within_0.3_eV_of_the_valence_band_top_percent": {"N 2p": 72, "Ba 5d": 21, "Se 4p": 3, "the rest": 4}, "shares_within_0.3_eV_of_the_conduction_band_bottom_percent": {"N 2p": 48, "Ba 5d": 46, "Se 4p": 2, "the rest": 4}, "shares_of_the_highest_filled_state_percent": {"N 2p": 77, "Ba 5d": 17, "Se 4p": 2, "the rest": 4}, "shares_of_the_lowest_empty_state_percent": {"Ba 5d": 57, "N 2p": 37, "Se 4p": 3, "the rest": 3}}, "structure": {"cell": {"a": 15.102, "b": 4.491, "c": 7.69, "beta": 102.4}, "sites": [["Ba", "8f", 0.1334, 0.2144, 0.138], ["N", "8f", 0.2287, 0.3523, 0.5253], ["Se", "4e", 0, 0.7186, 0.25]], "relaxed_in": "r²SCAN+rVV10", "starting_structure": "a calculated one from the Alexandria database"}, "ground_state": {"method": "r²SCAN+rVV10", "program": "our DFT code", "energy_above_hull_meV_per_atom": 45, "magnetic_order": "antiferromagnetic"}, "notes_on_the_results": {"notes": ["The highest energy at which Ba 5p holds most of the states is −13.08 eV, and the next band begins 1.15 eV above that.", "The remaining notes are on the crystal's structure and ground state.", "In its magnetic order, a distortion shifts atoms by up to 0.01 Å, which is averaged out in the structure that is given.", "Where a spin is spread over several atoms, as here, the gap in r²SCAN+rVV10 was typically about half of HSE06's in our tests."]}, "run_times": {"this_property": ["Our DFT code, r²SCAN+rVV10 single point with density of states, 2 runs (20 atoms, 4×4×4 k-mesh, 448-point k-mesh for the density of states, spin-polarised): 11 to 12 min each on 16 vCPUs.", "Of these, the runs added for the analysis of the shells (methods run: r²SCAN+rVV10) used 2.8 vCPU-hours.", "Of these, the runs added for the analysis of the band edges (methods run: r²SCAN+rVV10) used 3.2 vCPU-hours.", "A calculation may also rest on runs that weren't added for it."]}}